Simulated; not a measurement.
{"fragment": "C2H5", "formula": "C2H5", "covered_by": "F*, 10 in the cell, or 9.9 a nm²", "face": "Rh(111)", "about": "Part of a network of reactions for the thermal atomic layer deposition of Rh on itself. The slab was cut from the crystal at rev-vdW-DF2's lattice (a = 3.811 Å), and is 6.6 Å thick, with its lowest 50% of atoms held. In rev-vdW-DF2's tests of this slab with Cl, CO and an adatom, a finer k-mesh than the energies' moved an energy of adsorption by up to 0.01 eV (0.6%), a wider cell (where the site was the same) by 0.04 eV (2.1%), and more held layers by 0.06 eV (3.0%), where the percentages are of those energies' mean size. The clean slab has no moment in rev-vdW-DF2, but r²SCAN+rVV10 has a magnetic state that is 3 meV an atom lower, which isn't used.", "method": "Plane-wave PAW DFT in our DFT code. rev-vdW-DF2 made the structures and vibrations, from starts that learned potentials proposed, and r²SCAN+rVV10, optB88-vdW and RPBE are single points on those structures. optB88-vdW is close kin to rev-vdW-DF2, so their agreement shows little. RPBE has no dispersion, so it binds large fragments too weakly, to the slab and to each other. A star marks what is adsorbed. Energies are electronic, with no zero-point energy unless they say so. PET-MAD ran with D3 dispersion. The slab is Rh64, with its lowest 32 atoms held, in a cell of 1.01 nm² by 25 Å, with a dipole correction. Its k-mesh is 2×2 shifted for structures and 3×3 shifted for energies, which are extrapolated from a Gaussian smearing of 0.2 eV. Each energy had a search for lower electronic states. rev-vdW-DF2's also tested for a magnet, and the other methods have spin only where it found one. In a bond or a structure the slab's atoms are marked (s) and the layer's (l), and z is from the slab's highest atom under the layer alone. Atoms count as bonded within 1.22 times the sum of their covalent radii plus 0.1 Å, and hollows of different stacking aren't told apart. Wavenumbers are with the slab held still, so by the reduced mass the stretch of a bond to one of its atoms is too low, by up to about half where that atom is much the lighter. The layer is held still too, so the stretch of a heavy atom's bond to one of its light atoms can be several times too low. The layer's copies are spectators, and whatever the equation names is added to them. Every structure has that same count, which stay whole on the slab but are arranged anew, and its energy is taken against the layer alone, as its own search arranged it, which needn't be the lowest way. What is added can squeeze the spectators into the rest of a small cell, which can cost more than on a wide face at this coverage. Only a metal atom that is added, bare or in a complex, may bond to spectators, and not if one of its ligands is their like. Any other bond to one counts as another species, and so as another step. Whether such a layer would form, or last at a process's temperature, isn't tested here.", "the_layer_alone_in_rev-vdW-DF2": {"copies_by_their_bonds": {"F to 2 Rh": 4, "F to 1 Rh": 3, "F to 3 Rh": 3}}, "known_errors": ["Against 9 binding energies of H, O and small molecules on Ru, Rh and Ir, derived from measurements, the mean absolute error was 0.33 eV (29% of the mean size) in rev-vdW-DF2, 0.49 (43%) in r²SCAN+rVV10, 0.33 (29%) in optB88-vdW and 0.29 (25%) in RPBE. In rev-vdW-DF2, all of them were too strong. RPBE's error is mostly that of NH₃ and two alkanes, which it binds too weakly or not at all. In rev-vdW-DF2, 7 differences between them of over 0.2 eV (0.61 on average) were 25% off, and 100% had the right sign. So rev-vdW-DF2 missed our pass mark (0.2 eV and 25%, with differences under 50% off and 85% right in sign). Trends between faces are barely tested. No measured case had a halogen, a precursor or a large ligand, or was on Mo or a compound.", "That check is of clean faces. Among spectators only two values were checked, water's binding among O on Ru and CO's barrier to burning among O on Rh (with 0.44 of a layer, against the measured 0.5), and the mean absolute error was 0.18 eV (20% of the mean size) in rev-vdW-DF2, 0.33 (37%) in r²SCAN+rVV10, 0.18 (21%) in optB88-vdW and 0.27 (30%) in RPBE. These are too few for a pass.", "A lower arrangement may exist. A fragment that is no step's reactant has seldom had such a start.", "Of 161 random states and tops on covered faces, a search twice as long from another seed found one lower by over 0.1 eV for 29 (18%), by 1.12 eV at most, and only a higher one for 25. It found one for 1 of the 2 that had none.", "In 14 random cases with no spin in the narrower cells, VASP's r²SCAN+rVV10 gave the saddles' heights over their two ends within 0.008 eV of this program's on average (1.0% of their mean size), and 0.04 eV at worst."], "search": "The learned potential PET-MAD relaxed 72 starts, and then 32 changes to the lowest. Some were set aside, as it bonded to a spectator (19 starts). Another learned potential relaxed the lowest again. DFT relaxed 5 of the proposed structures.", "reaction": "2 CH4(g) → C2H5* + 1.5 H2(g)", "its_energy_eV": {"covered": {"rev-vdW-DF2": 0.84, "r²SCAN+rVV10": 0.85, "optB88-vdW": 0.83, "RPBE": 2.08, "range": "1.25 eV, 109% of their mean size (0.02 eV without RPBE)", "signs": "agree"}, "clean": {"rev-vdW-DF2": 0.95, "r²SCAN+rVV10": 0.95, "optB88-vdW": 0.91, "RPBE": 1.75}}, "rise_from_the_clean_face_eV": {"rev-vdW-DF2": -0.1, "r²SCAN+rVV10": -0.1, "optB88-vdW": -0.08, "RPBE": 0.34, "range": "0.44 eV, 284% of their mean size (0.02 eV without RPBE)", "signs": "differ, but only by RPBE's"}, "in_rev-vdW-DF2": {"bonded": "C to 1 Rh; H to 1 Rh", "bonded_on_the_clean_face": "C to 1 Rh", "bonds_to_the_slab_Å": {"C1–Rh(s)": [2.12], "H7–Rh(s)": [1.84]}, "own_bonds_Å": {"C1–H2": 1.1, "C1–H3": 1.1, "C1–C4": 1.5, "C4–H5": 1.11, "C4–H6": 1.09, "C4–H7": 1.17}, "bader_charge_e": 0.3, "bader_charges_e": {"C1": -0.12, "H2": 0.1, "H3": 0.13, "C4": -0.05, "H5": 0.11, "H6": 0.12, "H7": 0.01}, "work_function_eV": {"the_layer_alone": 7.8, "with_it": 7.13}, "wavenumbers_cm-1": "143 207 216 248 346 445 626 821 908 1005 1062 1117 1271 1354 1381 1453 2264 2906 2963 3049 3087", "to_the_nearest_spectators_Å": ["H3–F(l) 2.13", "H6–F(l) 2.19", "H2–F(l) 2.30"], "structure_Å": "C1 0.00 0.00 2.11; H2 1.06 -0.03 2.38; H3 -0.50 0.93 2.41; C4 -0.77 -1.24 2.46; H5 -0.27 -1.77 3.29; H6 -1.83 -1.08 2.67; H7 -0.66 -2.18 1.78; Rh(s) 0.24 0.38 0.04; Rh(s) -1.05 -1.88 0.00; F(l) -1.00 2.93 1.88; F(l) -2.83 0.69 1.84; F(l) 1.90 -2.11 1.87"}, "run_times": ["a search for a fragment's layers with the learned potential PET-MAD (88 atoms): 1,709 s on 16 vCPUs (AMD EPYC).", "anneals by molecular dynamics, and relaxations with a learned potential, and not DFT (74 atoms): 104 s on one shared H100.", "relaxations with a learned potential, and not DFT, 2 runs (74 to 81 atoms): 1 s each on one shared H100.", "rev-vdW-DF2 relaxation of a slab in our DFT code, 9 runs (74 to 81 atoms): 43 to 214 s each on 16 vCPUs (AMD EPYC, Intel Xeon).", "rev-vdW-DF2 single point on a slab in our DFT code, with a search for lower electronic states, 4 runs (74 to 81 atoms): 21 to 682 s each on 16 vCPUs (AMD EPYC, Intel Xeon).", "a search for a fragment's poses with the learned potential PET-MAD (71 atoms): 127 s on 16 vCPUs (AMD EPYC).", "a search for a fragment's poses among spectators with the learned potential PET-MAD (81 atoms): 391 s on 16 vCPUs (Intel Xeon).", "r²SCAN+rVV10 single point on a slab in our DFT code, with a search for lower electronic states, 2 runs (74 to 81 atoms): 195 to 402 s each on 16 vCPUs (AMD EPYC, Intel Xeon).", "optB88-vdW single point on a slab in our DFT code, with a search for lower electronic states, 2 runs (74 to 81 atoms): 104 to 125 s each on 16 vCPUs (Intel Xeon).", "RPBE single point on a slab in our DFT code, with a search for lower electronic states, 2 runs (74 to 81 atoms): 50 to 83 s each on 16 vCPUs (AMD EPYC, Intel Xeon).", "rev-vdW-DF2 force constants of an adsorbate by finite differences in our DFT code, 2 runs (81 atoms): 421 to 607 s each on 16 vCPUs (Intel Xeon)."]}